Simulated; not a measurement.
{"film": "amorphous In–Ga–Zn oxide (In:Ga:Zn = 3:1:2)", "defect": "one added H", "method": "Plane-wave PAW DFT in VASP 6.6.1, with the potentials In_d, Ga_d_GW, Zn, O and H, at 450 eV, in a periodic amorphous cell of about 72 metal atoms, made self-consistent at the one k-point (¼, ¼, ¼). Each run begins with a rough one in PBEsol, which in a charged cell gives a BRMIX warning, as it starts from neutral atoms. Every run is a single point at a structure that r²SCAN relaxed in our DFT code, in a cell that a learned potential had quenched. A defect's structure is a minimum from a search about one site. It needn't be the lowest there, nor its charge the stable one. The cell has one defect for about 100 O, and a uniform background cancels any charge. Its O are matched to the perfect film's by the least movement, which also names any vacant site, and a distance from the defect is from the nearest of that site and its H. r²SCAN and LAK are meta-GGAs, and HSE06 is a screened hybrid. A shift is a core electron's binding energy, as XPS sees it, less its element's mean in the perfect cell. An initial-state shift has no hole, and is that of the depth of r²SCAN's 1s level, for the metals too. A shift with the hole comes from the cost in total energy of taking an electron from one atom's O 1s, In 3d, Ga 2p or Zn 2p shell and out of the cell, while the valence electrons relax, without spin, and the atoms and the other core electrons are held. That cost less the 1s level's depth is set against its mean over eight O, or two atoms of that metal, drawn at random from the perfect cell, and the difference is added to the initial-state shift. A defect's cell is aligned with the perfect one on the levels of the half of the atoms that lie furthest from the defect. The atoms described are any hydroxyl's O, the nearest metal to any H on metal and, where electrons are trapped, the nearby metal or pair of metals whose spheres gain most s electrons in r²SCAN. Beside an H, those must also match the metals that hold the electrons in our DFT code. If that leaves no O or no metal, the most changed one is added, which is that within 4 Å whose 1s level the defect moves most, up or down. In, Ga and Zn count as bonded to O within 2.65, 2.35 and 2.5 Å, and to H within 2.45, 2.2 and 2.25, and H to O within 1.3.", "film's_making": "The film is modelled by 7 cubic, periodic and stoichiometric cells of 168 atoms, with no surface and no hydrogen of their own. A learned potential cooled each from a melt, at 10 K/ps from 1,900 to 700 K, at no pressure. 1 more of this film's cells was dropped for beginning to crystallise. r²SCAN relaxed the cells to zero pressure, though a cube keeps a shear stress of about 1 GPa, and aged them: it put a vacancy (neutral, and +2) or a proton at each O, or a hydride beside each metal atom, relaxed, undid that and relaxed again, and kept any form that was over 0.04 eV lower with no O–O or metal–metal bond. A wider search can still find lower ones. A sputtered or ALD film isn't made so, and its structure may differ.", "known_errors": "An initial-state shift can have the wrong sign beside a defect: in our first 450 or so defects, r²SCAN's hole added 0.4 to 1.0 eV at a hydroxyl, and took 0.3 to 1.0 eV from a metal with trapped electrons, 0.2 ± 0.1 from a hydride's metal and 0.1 ± 0.2 from an O beside a vacancy. Beside a charged defect that was alone, with no free carriers, the shifts would be roughly 0.2 eV higher for each positive charge and lower for each negative one, which can be 100% of them, and that isn't added. The few drawn atoms leave the zero of the shifts with a hole unsure by about 0.04 eV, or 8% of a shift of 0.5 eV. In five defects' cells, a cutoff of 600 eV or four k-points moved r²SCAN's shifts by at most 0.01 eV, or 2% of their mean size. Between gases, such shifts were within about 5% of those of PySCF with all electrons, though each metal had only two or three gases. No larger cell was tried, and no second code has repeated a film.", "lab_check": "Against hydroxyls' measured O 1s shifts in eight crystalline hydroxides and oxyhydroxides, r²SCAN's were 14% (0.16 eV) off on average, mostly too small, which passes our bar of 25%. LAK's and HSE06's were 12% off. In amorphous InGaZnO₄, ZnGa₂O₄ and ZnAl₂O₄, seven separations of O 1s from a metal's line, less the same in that metal's own oxide, were 92% (0.23 eV) off in r²SCAN, which misses that bar, though the sources themselves scatter by 0.1 to 0.3 eV. The shifts of metal–metal bonds in GaSe and InSe had the right sign and were 33% too small, but are too few for a test. No shift at a vacancy or a hydride was checked.", "series": "XPS shifts: added H atoms in amorphous In–Ga–Zn oxide (In:Ga:Zn = 3:1:2)", "cell": {"name": "cell 6, site 99", "atoms_with_no_defect": "In36 Ga12 Zn24 O96", "side_Å": 12.86, "film's_density_g/cm³": 6.19}, "charge": "+1", "hydrogen_is": "a hydroxyl", "atoms_within_4_Å_of_the_defect_or_described_below,_by_their_numbers_in_this_cell,_xyz_in_Å": "H 168: 0.00 0.00 0.00; O 129: 0.75 -0.01 -0.62; O 122: -1.92 -0.38 0.18; O 113: 0.15 1.30 1.91; In 13: 1.92 1.17 0.76; In 7: -1.62 -0.01 -1.81; Ga 36: -1.21 -1.83 1.05; Zn 49: 0.86 -1.89 -1.50; O 163: 0.44 -2.51 0.52; O 167: -0.39 1.56 -2.65; Zn 52: 0.56 -0.09 3.17; O 117: -0.97 -2.07 -2.28; O 151: 2.26 -0.59 2.25; O 98: -1.15 -1.27 2.85; In 24: -1.32 2.69 1.68; Zn 70: 0.33 3.14 -1.65; O 128: 1.73 3.11 -0.26; O 99: 2.21 -0.83 -2.79; O 116: -1.25 3.43 -0.29; In 2: 2.42 -2.48 1.44; O 93: -3.23 1.41 -1.57; O 126: 3.65 1.19 -0.51; Zn 51: 3.59 -0.47 -1.44; O 165: -3.19 1.44 1.75; Zn 69: -2.53 0.13 3.00; O 124: -2.48 -3.07 0.58", "atoms": [{"line": "O 1s of atom 129", "is": "a hydroxyl's O", "neighbours_(and_how_many_O_each_metal_has)": "Zn at 2.08 Å (5 O), In at 2.16 Å (6 O); H at 0.976 Å", "from_the_defect_Å": 0.98, "in_the_perfect_film": "Zn at 1.96 Å (5 O), In at 2.10 Å (6 O), In at 2.22 Å (6 O)", "moved_from_there_Å": 0.25, "initial-state_shift_in_r²SCAN_eV": 0.34, "of_which_the_change_from_the_perfect_film_eV": 1.26, "shift_with_the_hole_eV": {"r²SCAN": 0.99, "LAK": 1.15, "HSE06": 0.98}}, {"line": "Zn 2p of atom 49", "is": "the most changed metal within 4 Å", "neighbours": "O at 2.00, 2.06, 2.08, 2.15 and 2.15 Å; nearest metal Zn at 3.04 Å", "from_the_defect_Å": 2.56, "in_the_perfect_film": "O at 1.96, 2.01, 2.06, 2.17 and 2.21 Å; nearest metal In at 2.99 Å", "moved_from_there_Å": 0.04, "initial-state_shift_in_r²SCAN_eV": 0.07, "of_which_the_change_from_the_perfect_film_eV": 0.31, "shift_with_the_hole_eV": {"r²SCAN": 0.21, "LAK": 0.32, "HSE06": 0.2}}], "other_atoms_within_4_Å": {"columns": "the atom (and its neighbours), its distance from the defect in Å, its initial-state shift in r²SCAN, and the change in that from the perfect film, in eV", "rows": ["O 122 (In2Ga) 1.97 -0.33 0.34", "O 113 (In2Zn) 2.32 -0.40 0.10", "In 13 (6 O) 2.37 -0.43 0.05", "In 7 (5 O, was 6 O) 2.43 -0.12 0.31", "Ga 36 (4 O) 2.43 0.10 0.11", "O 163 (InGaZn2) 2.60 0.18 0.07", "O 167 (In3Zn) 3.09 0.17 0.20", "Zn 52 (4 O) 3.22 -0.12 0.08", "O 117 (In2Zn2) 3.23 0.03 0.34", "O 151 (In3Zn) 3.24 0.16 0.10", "O 98 (InGaZn2) 3.33 0.84 0.09", "In 24 (5 O) 3.44 0.03 0.04", "Zn 70 (5 O) 3.56 -0.24 0.10", "O 128 (InZn3) 3.57 -0.39 0.13", "O 99 (In2Zn2) 3.65 0.63 0.24", "O 116 (In3Zn) 3.67 -0.10 0.10", "In 2 (5 O) 3.76 0.22 0.05", "O 93 (In3) 3.86 -0.46 0.25", "O 126 (In2Zn2) 3.87 -0.01 0.09", "Zn 51 (4 O) 3.90 0.25 0.11", "O 165 (In3Zn) 3.91 0.28 0.12", "Zn 69 (4 O) 3.93 0.30 0.04", "O 124 (InGa2Zn) 3.99 0.17 0.14"]}, "initial-state_shifts_in_r²SCAN_of_the_cell's_95_O_other_than_a_hydroxyl's": {"mean_change_from_the_perfect_film_of_the_14_within_4_Å_eV": 0.16, "greatest_eV": {"here": 0.99, "at_the_same_sites_in_the_perfect_film": 1.0}, "number_over_+0.8_eV": {"here": 4, "at_the_same_sites_in_the_perfect_film": 3}}, "rough_addition_to_the_shifts_beside_the_defect_if_it_were_alone,_with_no_background_or_free_carriers,_as_a_point_charge_in_the_film's_calculated_static_permittivity_eV": 0.19, "mean_seconds_for_one_hole_on_16_vCPUs,_with_the_last_two_starting_from_r²SCAN's_orbitals": {"the start in PBEsol": 281, "r²SCAN": 452, "LAK": 702, "HSE06": 3294}, "run_times": ["r²SCAN ground state, with core levels and field gradients, in VASP, 2 runs (168 to 169 atoms): 399 to 914 s each on 16 vCPUs (Intel Xeon).", "single points with a core hole in r²SCAN, then LAK, then HSE06, in VASP, 2 runs (169 atoms): 3,751 to 5,711 s each on 16 vCPUs (AMD EPYC).", "LAK ground state, with core levels and field gradients, in VASP (169 atoms): 972 s on 16 vCPUs (AMD EPYC).", "HSE06 ground state, with core levels and field gradients, in VASP (169 atoms): 3,283 s on 16 vCPUs (AMD EPYC)."]}